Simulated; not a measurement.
{"formula": "Li6TeO6", "space_group": "R-3", "property": "effective masses", "method": {"name": "r²SCAN without spin–orbit coupling or phonons, as the bare bands' conductivity masses, averaged over each edge's carriers at 300 K", "program": "The DFT code and BoltzTraP2 26.3.1", "known_error": "We have no test on bands as narrow as its holes', whose masses depend strongly on the functional, and whose real carriers often hop as small polarons, while in our tests the electrons' masses of 12 semiconductors were 8% off HSE06's."}, "notes": ["A carrier's mass is the harmonic mean over directions.", "The distance to the next band is the least at one k-point, among the states within 0.1 eV of the edge.", "Coordinates of k are in the reciprocal axes of the conventional cell.", "The remaining notes are on the crystal's structure and ground state.", "The gap in r²SCAN is typically 20 to 30% too narrow, by our tests."], "caution": "The crystal's structure or ground state is in some doubt; see the notes after the results.", "values": {"electron_mass_mₑ": 0.61, "electron_masses_by_direction_mₑ": {"in the ab plane": 0.64, "along c": 0.57}, "electron_density_of_states_mass_mₑ": 0.6, "effective_density_of_conduction_states_at_300_K_per_cm3": 1.2e+19, "conduction_bottom_at": "Γ", "distance_to_the_next_conduction_band_eV": 2.75, "hole_mass_mₑ": 5.4, "hole_masses_by_direction_mₑ": {"in the ab plane": 5.4, "along c": 5.3}, "hole_density_of_states_mass_mₑ": 20, "effective_density_of_valence_states_at_300_K_per_cm3": 2.2e+21, "valence_top_at": "near k = (0.76, −0.07, 0.13)", "distance_to_the_next_valence_band_eV": 0.03}, "structure": {"cell": {"a": 7.889, "c": 6.96}, "sites": [["Li", "18f", 0.0272, 0.2685, 0.6731], ["Te", "3a", 0, 0, 0], ["O", "18f", 0.0642, 0.225, 0.1592]], "relaxed_in": "r²SCAN", "starting_structure": "a measured one from the Crystallography Open Database"}, "ground_state": {"method": "r²SCAN", "program": "dft", "energy_above_hull_meV_per_atom": 0, "magnetic_order": "none"}, "notes_on_the_results": {"notes": ["The valence band comes within 0.02 eV of its top at a point near k = (0.25, 0.62, 0) too.", "The remaining notes are on the crystal's structure and ground state.", "Learned potentials relaxed some other structures of this formula and put them higher, and DFT didn't calculate them, so one may still be lower."]}, "run_times": {"this_property": ["r²SCAN single point with band energies, 2 runs (13 atoms, 100 k-points): 6 s (bands at 1 k-point) and 11 s (bands at 90 k-points) on 4 vCPUs (AMD EPYC).", "r²SCAN single point with band energies, 4 runs (13 atoms, 100 k-points): from 7 s (bands at 226 k-points) to 11 s (bands at 320 k-points) on 16 vCPUs (AMD EPYC), summing to 37 s.", "BoltzTraP2, band interpolation and Boltzmann transport (13 atoms, 4 bands, 588 irreducible k-points): 12 s on 4 vCPUs (AMD EPYC).", "Together these used 12 vCPU-minutes."]}}